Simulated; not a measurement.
{"property": "formation energy and charge levels of a defect in a 2D semiconductor or insulator", "host": "monolayer MoS₂ (2H) under 2% biaxial compression", "formula": "MoS2", "defect": "Sn on a site of Mo", "symbol": "Sn_Mo", "series": ["Atoms on a site of Mo, in monolayer MoS₂ under 2% biaxial compression, with what is put in changing", "Sn_Mo in monolayer MoS₂, with the biaxial strain changing"], "method": "Plane-wave PAW DFT in our DFT code, on a free-standing monolayer that repeats only in its plane, with no symmetry and no vibrations. r²SCAN+rVV10 made 61 rough relaxations in a cell of 48 sites at one k-point, from different sites, remade bonds, random moves and net spins, and from the lowest neutral shapes among 120 relaxations in a learned potential. The search had no starts from the learned potential PET-MAD. In 3,051 other cases its starts gave a neutral form over 0.1 eV (4% of a typical gap) below the other first starts' in 1.0%, and such a form of another defect in 2.4%. That test covered only neutral states. r²SCAN+rVV10 relaxed the lowest few at each charge in the main cell of 108 sites at Γ, and HSE06, which has no dispersion here, relaxed the lowest few of those, and each charge's shape at the next. r²SCAN+rVV10 also tried HSE06's lowest. rev-vdW-DF2 relaxed only r²SCAN+rVV10's lowest, or failing that HSE06's. Each of these three functionals has its own lattice, which is strained and held. Forces were brought under 0.025 eV/Å. The charges from −2 to +2 were tried. The screened hybrid is a single point on HSE06's structure. It is r²SCAN with a share of exact exchange that follows the sheet's calculated screening, from 6% at short range to 100% at long range. Spin–orbit coupling is only in the values that name it, which are single points with any moment along the normal. Each listed charge's lowest state in the main cell was tested by our DFT code's search for lower electronic states. A charged cell is corrected to a lone defect by our own form of the dielectric-slab correction (after Komsa and others, Phys. Rev. X 4, 031044), with r²SCAN+rVV10's static polarisabilities and the far atoms' potentials.", "lab_check_and_known_error": "This kind missed its lab check for levels, sites and ionisation energies, and passed it for the type of doping. The levels were measured by tunnelling in Mo and W dichalcogenides on substrates, while these sheets are free, and are themselves uncertain by 0.1 to 0.35 eV. With spin–orbit shifts added, HSE06's one-electron levels missed 21 measured depths by 0.30 eV on average (14% of the gap, against a mark of 10%), mostly by being shallower, and ordered 87% of clearly different pairs rightly. Its charge transition levels missed 12 by 0.29 eV (15%), the screened hybrid's by 0.27 (14%), and both ordered only 55% rightly. HSE06 had the measured type of doping in 24 of 26 cases, and the site, shape or spin in 10 of 14, some of them measured on thicker crystals, and two hosts' ionisation energies missed by 3% on average. Before doubtful measurements were set aside those were 25 of 29, 10 of 15 and, for three hosts, 6%. No formation energy was checked against a measurement. In r²SCAN+rVV10, and mostly in Mo and W dichalcogenides, a cell about twice as large moved formation energies and levels by 0.02 eV on average (under 1% of the mean energy or gap), though a shallow carrier's can move by 0.2. In that functional VASP repeated 49 formation energies to 0.02 eV on average (0.7% of their mean size), and 99 levels to under 0.01 eV (0.3% of the gap). In 59 cases from across this kind, a search with three times the starts found an HSE06 state that was over 0.1 eV lower (4% of a typical gap) at 10 of 195 charges, by up to 0.85 eV, though at none in a Mo or W dichalcogenide.", "definitions": "A defect counts as named while its guests stay near their sites and no other atom leaves its own by most of a bond. Other defects of the same atoms, such as swaps, weren't searched in full. Charge transition levels are thermodynamic, between the lowest shapes and spins found at each charge, and include the weakly screened energy of charging a sheet in vacuum. Of the band gaps, only the screened hybrid's and G₀W₀'s have that energy too, so a level just beyond another method's edge (a negative depth) can be inside a free sheet's gap. The screened hybrid's depths can be a few tenths of an eV too large, as its gap is mostly wider than G₀W₀'s and lacks spin–orbit coupling. A substrate or a dielectric would narrow the gap, and make donors and acceptors shallower. A carrier spreads over the cell if its mean weight on the outer half of the atoms is over 60% of that on all. A charge that is only such a carrier isn't counted, and a method that doesn't hold a charge has no value for its levels. A defect that is positive at mid-gap acts as a donor, and one that is negative as an acceptor, while a neutral one may still be a deep trap. There two charges are given where a level lies within 0.1 eV, and a neutral defect's spread carrier counts as given up. The screening length is 2π times the in-plane polarisability. One-electron levels are Kohn–Sham eigenvalues above that method's valence band, aligned by the far atoms with no charge correction. They're among the ten bands on either side of the last filled one, less those that spread over the cell. Without spin or spin–orbit coupling each holds two electrons. HSE06's solid reservoirs have r²SCAN+rVV10's cells, which are scaled to its own minimum unless they hold layers, chains or molecules. In a limit that is rich in one of the host's elements, the monolayer sets the other's, and no further compound is considered. A method in which the monolayer is unstable against its elements has no such limits. Heights count from the bent sheet, and nearest atoms are in Å from the defect's middle, with z along the normal. Moments are Hirshfeld's. A small v is a vacancy.", "notes": ["Sn_Mo(+1) has another spin within 0.05 eV in HSE06, so its spin is undecided.", "Sn_Mo(0) has another spin within 0.05 eV in HSE06, so its spin is undecided.", "In r²SCAN+rVV10 the level to the charge +2 lies well inside the valence band, and isn't listed."], "host_values": {"lattice_constants_Å": {"HSE06": [3.087], "r²SCAN+rVV10": [3.109], "rev-vdW-DF2": [3.107]}, "bonds_in_HSE06_Å": {"Mo–S": [2.37]}, "band_gap_eV": {"HSE06": 2.5, "screened hybrid": 3.01, "r²SCAN+rVV10": 2.03, "rev-vdW-DF2": 1.81, "r²SCAN+rVV10 with spin–orbit coupling": 1.92}, "valence_band_from_the_vacuum_eV": {"HSE06": -6.28, "screened hybrid": -6.58, "r²SCAN+rVV10": -6.1, "rev-vdW-DF2": -6.07, "r²SCAN+rVV10 with spin–orbit coupling": -6.03}, "static_screening_length_in_r²SCAN+rVV10_Å": 41.1, "formation_energy_eV_per_formula_unit": {"HSE06": -2.88, "r²SCAN+rVV10": -2.73, "rev-vdW-DF2": -2.64}}, "formation_energy_when_neutral_eV": {"from α-Sn and bcc Mo": {"HSE06": 6.38, "r²SCAN+rVV10": 5.9, "rev-vdW-DF2": 5.97}, "on the two limits": "They are lower bounds, since a guest's own compounds with the host's elements may form first, which can raise them by several eV.", "Mo-rich, with Sn from α-Sn": {"HSE06": 6.38, "r²SCAN+rVV10": 5.9, "rev-vdW-DF2": 5.97}, "S-rich, with Sn from α-Sn": {"HSE06": 3.5, "r²SCAN+rVV10": 3.16, "rev-vdW-DF2": 3.33}}, "charge_with_the_Fermi_level_at_mid_gap": {"HSE06": "0 or -1", "screened hybrid": "0 or -1", "r²SCAN+rVV10": "0 or -1", "rev-vdW-DF2": "0 or -1"}, "charges_stable_within_the_gap": {"HSE06": [1, 0, -1, -2], "screened hybrid": [1, 0, -1, -2]}, "charge_transition_levels": [{"transition": "(+1/0)", "from_the_vacuum_eV": {"HSE06": -5.9, "screened hybrid": -5.91, "r²SCAN+rVV10": -5.91, "rev-vdW-DF2": -5.99, "r²SCAN+rVV10 with spin–orbit coupling": -5.91}, "above_the_valence_band_eV": {"HSE06": 0.38, "screened hybrid": 0.67, "r²SCAN+rVV10": 0.19, "rev-vdW-DF2": 0.08, "r²SCAN+rVV10 with spin–orbit coupling": 0.12}, "below_the_conduction_band_eV": {"HSE06": 2.12, "screened hybrid": 2.34, "r²SCAN+rVV10": 1.84, "rev-vdW-DF2": 1.73, "r²SCAN+rVV10 with spin–orbit coupling": 1.8}}, {"transition": "(0/-1)", "from_the_vacuum_eV": {"HSE06": -5.01, "screened hybrid": -5.01, "r²SCAN+rVV10": -5.02, "rev-vdW-DF2": -5.11, "r²SCAN+rVV10 with spin–orbit coupling": -5.02}, "above_the_valence_band_eV": {"HSE06": 1.27, "screened hybrid": 1.57, "r²SCAN+rVV10": 1.08, "rev-vdW-DF2": 0.96, "r²SCAN+rVV10 with spin–orbit coupling": 1.01}, "below_the_conduction_band_eV": {"HSE06": 1.23, "screened hybrid": 1.45, "r²SCAN+rVV10": 0.95, "rev-vdW-DF2": 0.85, "r²SCAN+rVV10 with spin–orbit coupling": 0.91}}, {"transition": "(-1/-2)", "from_the_vacuum_eV": {"HSE06": -4.13, "screened hybrid": -4.13, "r²SCAN+rVV10": -4.15, "rev-vdW-DF2": -4.21, "r²SCAN+rVV10 with spin–orbit coupling": -4.15}, "above_the_valence_band_eV": {"HSE06": 2.15, "screened hybrid": 2.44, "r²SCAN+rVV10": 1.95, "rev-vdW-DF2": 1.86, "r²SCAN+rVV10 with spin–orbit coupling": 1.88}, "below_the_conduction_band_eV": {"HSE06": 0.35, "screened hybrid": 0.57, "r²SCAN+rVV10": 0.08, "rev-vdW-DF2": -0.05, "r²SCAN+rVV10 with spin–orbit coupling": 0.04}}], "agreement_of_the_methods": "HSE06, r²SCAN+rVV10 and rev-vdW-DF2 agree on the sign of the formation energy from the elements, and span 0.48 eV, or 8% of the largest. HSE06, screened hybrid, r²SCAN+rVV10 and rev-vdW-DF2 agree on its charge at mid-gap, though a level lies close to there. From the vacuum, the 4 functionals' (+1/0) levels span 0.09 eV, or 4% of HSE06's gap. From the vacuum, the 4 functionals' (0/-1) levels span 0.10 eV, or 4% of HSE06's gap. From the vacuum, the 4 functionals' (-1/-2) levels span 0.08 eV, or 3% of HSE06's gap.", "states": [{"charge": 1, "method": "HSE06", "net_spin_μB": 3, "structure": "One Sn lies on a site of Mo, with 6 S at 2.50 Å and 6 Mo at 3.20 Å.", "largest_moments_μB": ["Mo 0.37", "Mo 0.37", "Mo 0.37", "Mo 0.37", "Mo 0.37", "Mo 0.37", "Sn 0.11"], "Bader_charges_e": ["Sn +1.63"], "one_electron_levels_in_the_gap_eV": {"HSE06": ["1.99: up, empty, 65% on Mo, 35% on S", "2.14: up, empty, 50% on S, 40% on Mo, 10% on Sn", "2.29 (×2): up, empty, 53% on Mo, 47% on S", "1.01 (×2): down, empty, 60% on Mo, 37% on S", "1.23: down, empty, 68% on Mo, 28% on S", "2.26: down, empty, 51% on S, 41% on Mo, 9% on Sn"], "r²SCAN+rVV10 with spin–orbit coupling": ["0.06: filled", "0.51: empty", "0.57: empty", "0.69: empty", "1.53: empty", "1.62: empty", "1.71: empty", "1.76: empty", "1.80: empty"]}, "charge_correction_eV": 0.77, "nearest_atoms": ["Sn 0.00 0.00 0.00", "S 1.67 -0.96 1.60", "S 0.00 1.93 1.60", "S 0.00 1.93 -1.60", "S 1.67 -0.96 -1.60", "S -1.67 -0.97 -1.60", "S -1.67 -0.97 1.60", "Mo 3.20 -0.02 0.00", "Mo -3.20 -0.02 0.00", "Mo -1.58 2.78 0.00", "Mo 1.62 -2.76 0.00", "Mo 1.58 2.78 0.00", "Mo -1.61 -2.76 0.00"], "next_states_found": [{"higher_by_eV": {"HSE06": 0.03}, "net_spin_μB": 1, "structure": "One Sn lies on a site of Mo, with 6 S at 2.50 Å and 6 Mo at 3.20 Å. Its moments are opposed (a broken-symmetry state), so this isn't a true gap between multiplets."}]}, {"charge": 0, "method": "HSE06", "net_spin_μB": 2, "structure": "One Sn lies 0.05 Å sideways from a site of Mo, with 6 S at 2.48 (×4) and 2.54 (×2) Å and 6 Mo at 3.13 (×2), 3.19 (×2) and 3.25 (×2) Å.", "largest_moments_μB": ["Mo 0.40", "Mo 0.40", "Mo 0.34", "Mo 0.34", "Sn 0.07"], "Bader_charges_e": ["Sn +1.66"], "one_electron_levels_in_the_gap_eV": {"HSE06": ["0.12: up, filled, 65% on Mo, 32% on S", "0.16: up, filled, 64% on Mo, 34% on S", "0.40: up, filled, 63% on Mo, 34% on S", "2.13: up, empty, 60% on Mo, 39% on S", "2.26: up, empty, 48% on S, 43% on Mo, 8% on Sn", "2.36: up, empty, 51% on Mo, 48% on S", "0.45: down, filled, 61% on Mo, 36% on S", "1.20: down, empty, 60% on Mo, 38% on S", "1.29: down, empty, 67% on Mo, 30% on S"], "r²SCAN+rVV10 with spin–orbit coupling": ["0.09: filled", "0.16: filled", "0.35: filled", "0.41: filled", "0.71: empty", "0.77: empty", "1.67: empty", "1.74: empty", "1.86: empty"]}, "nearest_atoms": ["Sn 0.00 0.00 0.00", "S -0.06 1.89 -1.61", "S 1.61 -0.99 1.61", "S 1.61 -0.99 -1.61", "S -0.06 1.89 1.61", "S -1.72 -0.99 1.58", "S -1.72 -0.99 -1.58", "Mo 3.13 0.00 0.00", "Mo 1.56 2.71 0.00", "Mo 1.58 -2.77 0.00", "Mo -1.61 2.75 0.00", "Mo -3.25 -0.06 0.00", "Mo -1.68 -2.79 0.00"], "next_states_found": [{"higher_by_eV": {"HSE06": 0.01}, "net_spin_μB": 0, "structure": "One Sn lies 0.06 Å sideways from a site of Mo, with 6 S at 2.48 (×4) and 2.54 (×2) Å and 6 Mo at 3.12 (×2), 3.19 (×2) and 3.25 (×2) Å. Its moments are opposed (a broken-symmetry state), so this isn't a true gap between multiplets."}]}, {"charge": -1, "method": "HSE06", "net_spin_μB": 1, "structure": "One Sn lies 0.05 Å sideways from a site of Mo, with 6 S at 2.46 (×2) and 2.51 (×4) Å and 6 Mo at 3.14 (×2), 3.19 (×2) and 3.24 (×2) Å.", "largest_moments_μB": ["Mo 0.38", "Mo 0.38", "Mo 0.05"], "Bader_charges_e": ["Sn +1.69"], "one_electron_levels_in_the_gap_eV": {"HSE06": ["0.28: up, filled, 62% on Mo, 35% on S", "0.52: up, filled, 61% on Mo, 37% on S", "0.64: up, filled, 64% on Mo, 33% on S", "2.27: up, empty, 55% on Mo, 45% on S", "0.57: down, filled, 60% on Mo, 38% on S", "0.64: down, filled, 63% on Mo, 34% on S", "1.38: down, empty, 63% on Mo, 33% on S"], "r²SCAN+rVV10 with spin–orbit coupling": ["0.25: filled", "0.48: filled", "0.53: filled", "0.61 (×2): filled", "0.87: empty", "1.79: empty"]}, "charge_correction_eV": 0.8, "nearest_atoms": ["Sn 0.00 0.00 0.00", "S 1.60 -0.93 1.62", "S 1.61 -0.93 -1.62", "S -0.04 1.95 1.59", "S -0.04 1.95 -1.59", "S -1.71 -0.94 1.59", "S -1.71 -0.94 -1.59", "Mo 1.53 -2.74 0.00", "Mo 3.14 0.04 0.00", "Mo 1.57 2.78 0.00", "Mo -1.62 -2.75 0.00", "Mo -1.60 2.81 0.00", "Mo -3.24 -0.03 0.00"]}, {"charge": -2, "method": "HSE06", "net_spin_μB": 0, "structure": "One Sn lies on a site of Mo, with 6 S at 2.49 Å and 6 Mo at 3.19 Å.", "Bader_charges_e": ["Sn +1.73"], "one_electron_levels_in_the_gap_eV": {"HSE06": ["0.72 (×2): filled, 59% on Mo, 39% on S", "0.79: filled, 67% on Mo, 29% on S"], "r²SCAN+rVV10 with spin–orbit coupling": ["0.65 (×2): filled", "0.71 (×2): filled", "0.75 (×2): filled"]}, "charge_correction_eV": 3.18, "nearest_atoms": ["Sn 0.00 0.00 0.00", "S 0.00 1.91 1.60", "S -1.65 -0.95 1.59", "S 0.00 1.91 -1.60", "S 1.65 -0.95 1.60", "S 1.65 -0.95 -1.60", "S -1.65 -0.95 -1.60", "Mo 1.59 -2.76 0.00", "Mo 3.19 0.00 0.00", "Mo 1.59 2.76 0.00", "Mo -1.60 -2.76 0.00", "Mo -1.60 2.76 0.00", "Mo -3.19 0.00 0.00"]}], "run_times": ["r²SCAN+rVV10 single point in our DFT code (48 atoms): 12 s on 4 vCPUs (AMD EPYC).", "r²SCAN+rVV10 rough relaxations of the search, up to eight in turn, in our DFT code, 16 runs (48 atoms): 27 to 976 s each on 4 vCPUs (AMD EPYC 9755).", "relaxations with a learned potential, and not DFT (48 atoms): 5 s on one shared H100.", "r²SCAN+rVV10 single point in our DFT code, 6 runs (108 atoms): 25 to 107 s each on 16 vCPUs (AMD EPYC, AMD EPYC 9755).", "r²SCAN+rVV10 relaxation in our DFT code, 8 runs (108 atoms): 69 to 165 s each on 16 vCPUs (AMD EPYC 9755, Intel Xeon Platinum 8375C).", "HSE06 single point in our DFT code (108 atoms): 11 s on one H200.", "HSE06 relaxation in our DFT code, 8 runs (108 atoms): 14 to 51 s each on one H100.", "HSE06 search for a lower electronic state in our DFT code, 4 runs (108 atoms): 30 to 38 s each on one H100.", "r²SCAN+rVV10 search for a lower electronic state in our DFT code, 5 runs (108 atoms): 251 to 4,868 s each on 16 vCPUs (AMD EPYC 9755, Intel Xeon 6975P-C).", "screened hybrid single point in our DFT code (108 atoms): 22 s on one H200.", "screened hybrid single point with a search for a lower electronic state in our DFT code, 4 runs (108 atoms): 31 to 72 s each on one H100.", "rev-vdW-DF2 single point in our DFT code (108 atoms): 20 s on 16 vCPUs (AMD EPYC).", "rev-vdW-DF2 relaxation with a search for a lower electronic state in our DFT code, 4 runs (108 atoms): 100 to 360 s each on 16 vCPUs (AMD EPYC 9755, Intel Xeon Platinum 8259CL).", "r²SCAN+rVV10 spin–orbit single point in our DFT code (108 atoms): 13 s on one H200.", "r²SCAN+rVV10 spin–orbit single point with a search for a lower electronic state in our DFT code, 4 runs (108 atoms): 22 to 42 s each on one H100."]}